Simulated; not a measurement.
{"formula": "Sr2CuO2Br", "space_group": "R-3m", "property": "point defect", "of": {"defect": "Cu on Sr's site"}, "method": {"name": "HSE06 supercell at one k-point, with the atoms held where r²SCAN left them after a search in PBEsol, and corrected for its size", "program": "VASP 6.6.1, with our DFT code for the band gap and the permittivities, and pydefect 0.10.1 for the correction"}, "notes": ["Where Cu has a partly filled d or f shell, its levels are less sure, since its structures and spins come from semilocal functionals, and a hybrid too can misplace such a shell.", "Only the nearest neighbours are listed, so longer bonds may be left out.", "The remaining notes are on the crystal's structure and ground state.", "r²SCAN puts Cu's and Ag's filled d levels too high, so such a compound's gap is typically 0.8 to 1.5 eV too narrow, and can close."], "caution": "Some of these results are doubtful; see the notes after them.", "values": {"host_band_gap_eV": 4.18, "stable_charges": [0, -1], "transition_levels": [{"charges": "0/-1", "above_valence_band_eV": 1.66, "below_conduction_band_eV": 2.52}]}, "structure": {"cell": {"a": 4.043, "c": 28.322}, "sites": [["Sr", "6c", 0, 0, 0.2475], ["Cu", "3a", 0, 0, 0], ["O", "6c", 0, 0, 0.0633], ["Br", "3b", 0, 0, 0.5]], "relaxed_in": "r²SCAN", "starting_structure": "a measured one from the Crystallography Open Database"}, "ground_state": {"method": "r²SCAN", "program": "our DFT code", "energy_above_hull_meV_per_atom": 0, "magnetic_order": "none"}, "notes_on_the_results": {"notes": ["Charges from +1 to −3 were calculated, in a supercell of 48 atoms whose images lie 10.7 Å apart. There, at one mean-value k-point, away from Γ, VASP relaxed 20 defect structures with PBEsol, and then, with r²SCAN, the best at each charge that the defect held. A relaxation stops, often at its first step in the second functional, once it is predicted to gain under 4 meV more in the first or 8 meV in the second, and that gain is counted. One that runs out of steps may have up to 50 meV left. The size correction (after Kumagai and Oba) uses a static permittivity of 7.4.", "VASP then ran HSE06 on three of the defect's structures and on the perfect cell, with the atoms held. Those are the states that were stable in r²SCAN or might become so, with any other spin that lay lowest in PBEsol but that neither of the two could hold, and the hybrid hasn't tested any other charge. The valence-band top is the perfect cell's highest level, moved by r²SCAN's step from its k-point to the true top, and the gap of 4.2 eV is HSE06's by our DFT code.", "As the Fermi level rises through the gap, the defect's charge goes from 0 to −1. (0/−1) lies 1.66 eV above the valence-band top and 2.52 eV below the conduction-band bottom. No positive state was found to be stable in the gap.", "Counting from the valence-band top, the study from r²SCAN's energies, in the same gap, has (+1/0) at 0.70 eV; (0/−1) at 1.81 eV.", "At a charge of −1, it has 2 O at 1.87 Å and 1 Br at 3.36 Å, where Sr had 3 O at 2.42 Å and 3 Br at 3.27 Å (of which 1 O is now 3.83 Å away and 2 Br are now 4.28 to 4.32 Å away), and lies 1.3 Å off the site. At a charge of 0, with one unpaired electron and 71% of the atoms' spin on one Cu, it has 3 O at 1.95 to 1.98 Å, where Sr had 3 O at 2.42 Å and 3 Br at 3.27 Å (of which 3 Br are now 3.71 to 3.85 Å away), and lies 0.6 Å off the site.", "HSE06 often makes so wide a gap too narrow, by a few tenths of an eV or, in the widest, by over 2 eV, so levels may lie further from one edge or both than is given, and one just inside the true gap may be missed."], "on_the_method": {"known_error": "This sort of defect wasn't checked systematically, but donors' levels deeper than 0.1 eV were 0.3 eV from measured ones on average, and anion vacancies' 0.5 eV."}}, "run_times": {"this_property": ["Our DFT code, r²SCAN single point (6 atoms, 100 k-points): 4 s on 4 vCPUs (AMD EPYC).", "Our DFT code, HSE06 single point with band energies (6 atoms, 100 k-points, bands at 1 k-point): 21 s on 16 vCPUs (AMD EPYC).", "Our DFT code, r²SCAN single point with band energies (6 atoms, 144 k-points, bands at 4 k-points): 4 s on 4 vCPUs (AMD EPYC).", "Our DFT code, r²SCAN DFPT Γ-point phonons, permittivity and Born charges with their ground state (6 atoms, 121 k-points, further k-points of its own for the field's response): 15 s on 16 vCPUs (AMD EPYC).", "pydefect, finite-size charge corrections, 22 runs: 2 to 3 s each on 4 vCPUs, summing to 50 s.", "Its runs, timed or not, include those on the perfect crystal, and the semilocal search for the defect's structures."]}}